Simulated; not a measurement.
{"formula": "CaScRuO6", "space_group": "P-31c", "property": "magnetocrystalline anisotropy and orbital moments", "method": {"name": "r²SCAN with spin–orbit coupling, by second variation with a local stand-in for r²SCAN's exchange–correlation kernel in the spins' response", "program": "dft", "known_error": "On 20 ferromagnetic metals in our tests, given their measured structures and orders, it had the measured easy direction for 15 and the anisotropy constant within a factor of two for 10, but another order can reverse its sign."}, "notes": ["These values belong to the calculated collinear order, which may well not be the real one, and another order would have others.", "The finest k-mesh has 1,568 points, with 132 empty bands and a smearing of 0.1 eV.", "The remaining notes are on the crystal's structure and ground state.", "Without a U, r²SCAN can turn an insulating oxide or halide with moments into a metal.", "r²SCAN can give a metal moments that are too large, or that the real one lacks, and can choose the wrong order."], "caution": "The crystal's structure or ground state is in some doubt; see the notes after the results.", "structure": {"cell": {"a": 5.239, "c": 9.797}, "sites": [["Ca", "2b", 0, 0, 0], ["Sc", "2c", "1/3", "2/3", 0.25], ["Ru", "2d", "2/3", "1/3", 0.25], ["O", "12i", 0.0291, 0.3781, 0.642]], "relaxed_in": "r²SCAN", "starting_structure": "a calculated one from the Alexandria database"}, "values": {"anisotropy_constant_MJ_per_m3": null}, "ground_state": {"method": "r²SCAN", "program": "dft", "energy_above_hull_meV_per_atom": 150, "magnetic_order": "ferromagnetic"}, "notes_on_the_results": {"notes": ["None of the figures below is given as a value, since it is an oxide or a halide that comes out as a metal, which is often false and then spoils the anisotropy.", "Spin–orbit coupling is added to the collinear state by second variation. In r²SCAN the spin moments within atomic spheres are Ru 0.60 μB. The net spin moment gives μ₀M = 0.10 T.", "The easy axis comes out as c. Spins at right angles to it, along [1 −1 0], cost 0.100 meV per magnetic atom more, so K = 0.137 MJ/m³, to within about 0.110 from the k-points and their smearing.", "Orbital moments within atomic spheres, in second variation, with the spins along c and then along [1 −1 0], and positive where parallel to the atom's spin: Ru −0.066 and −0.061; O −0.003 and −0.003 μB.", "The remaining notes are on the crystal's structure and ground state.", "The Ru ions lie on a symmetry axis and, by a rough count from the net moment, may have their d level partly filled. Uniform strains that split it led to no clearly lower state, but no run started from a Jahn–Teller distortion that alternates from ion to ion. So r²SCAN could have missed a gap that needs such a distortion, or an order of the orbitals or charges.", "The ground state leaves out spin–orbit coupling, which is strong on Ru, and can change or remove the moments, and with them the order and any gap."]}, "run_times": {"this_property": ["r²SCAN single point with force-theorem magnetic anisotropy, 2 runs (18 atoms, 196 k-points, spin-polarised): 40 s and 95 s (1,568-point k-mesh for the non-self-consistent bands) on 16 vCPUs (AMD EPYC).", "pymatgen, Ewald sums of magnetic dipoles: 1 s on 4 vCPUs (AMD EPYC).", "Together these used 36 vCPU-minutes."]}}